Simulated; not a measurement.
{"material": "P6₃/mmc C(0001) on P6₃/mmc La(0001)", "family": "joints between two conductors", "design": {"substrate": "La", "film": "C P6_3/mmc", "fit": 1}, "method": "One abrupt interface between two stoichiometric slabs in vacuum, at 0 K, with the film strained to the substrate. Indices are on the axes of each space group's standard setting. Each crystal was relaxed beforehand in r²SCAN+rVV10 in VASP. The learned potential PET-MAD ranked its faces and endings, and with D3 chose the arrangement, and but for magnetic metals and some other magnets set the film's thinning and inner displacements and each slab's far face, which DFT holds as they are. r²SCAN+rVV10 in our DFT code (PAW, 480 eV, dipole correction) relaxed up to 6 Å on each side of the interface, and the same atoms of each slab alone, for up to three pairs of endings. The values are those of the pair with the highest work of separation less the cost of its two cuts, which is the potential's less what the bare slabs gain in DFT.", "check_against_measurements": {"summary": "The works were compared with published values for 30 pairs. The 6 pairs of solid elements, whose values rest on estimated surface energies, were 0.27 J/m² off (root mean square), but the 24 of a metal on a carbide, nitride or boride, mostly measured as liquid drops and then raised by 28% (the median by which the solid metals' calculated surface energies exceed their liquids' measured surface tensions), were 1.3 J/m² too high on average, and their differences hardly beat predicting none (1.15 against 1.26 J/m²). The work functions of 41 faces, nearly all of elements, were 0.31 eV off, and 0.11 eV too low on average. Works between other compounds, and the distance, are unchecked. About a fifth of the library was added after this comparison: most of its magnets, ordered alloys and semimetals, every crystal of over 24 atoms, and those with Pr, Nd or a noble gas.", "properties": {"work of separation": {"bar": "missed, with an error in a change of 1.18 J/m², against a bar of 0.45 and 1.44 for predicting no change", "least_change_taken_as_resolved": "1.45 J/m²"}, "contact potential": {"bar": "missed, with an error in a change of 0.41 eV, against a bar of 0.30 and 0.82 for predicting no change", "least_change_taken_as_resolved": "0.45 eV"}}}, "warnings": ["Nothing tests how far the two crystals would react in time, or whether this interface could be grown. Other faces, endings or oxygen contents can give very different values."], "caution": "Some of these results are doubtful; see the notes after them.", "substrate": {"formula": "La", "space_group": "P6_3/mmc", "lattice_lengths_A": [3.75, 3.75, 11.956], "face": "(0001)", "cells_in_the_ending": 1, "outer_planes_before_relaxing": "La, La at 3.0 Å", "bare_work_function_eV": 3.35}, "film": {"formula": "C", "space_group": "P6_3/mmc", "lattice_lengths_A": [2.456, 2.456, 6.64], "face": "(0001)", "cells_in_the_ending": 1, "outer_planes_before_relaxing": "C₂, C₂ at 3.3 Å", "note": "The lattice lengths are the unstrained crystal's, and the bare levels the strained film's.", "bare_work_function_eV": 4.3}, "fit": "7 cells of C(0001) on 3 of La(0001), with [5-4-10] along [1-100], in 36.5 Å² and 68 atoms; the film is strained by +0.0% and +0.0% in the plane and +0.3% along its normal", "values": {"work_of_separation_J_per_m2": 1.25, "shortest_distance_across_A": 2.71, "contact_potential_eV": 0.95}, "standard_errors": {"contact_potential_eV": 0.09}, "definitions": {"work_of_separation_J_per_m2": "The energy to part the interface into two relaxed slabs, with the film still strained.", "shortest_distance_across_A": "The shortest distance between an atom of the substrate and one of the film.", "contact_potential_eV": "The film's work function less the substrate's, on the bare faces that join.", "standard_errors": "Rough allowances for tied endings, a field in a slab, charge in r²SCAN's bands or a semimetal's gap on the k-mesh. They aren't statistical, and leave out the method's own error."}, "search": ["the learned potential PET-MAD, with D3's dispersion, relaxed 32 placings, and has a work of separation of 0.85 J/m² for this one", "La ends, before relaxing and in one cell of its face, in La, La at 3.0 Å", "C ends, before relaxing and in one cell of its face, in C₂, C₂ at 3.3 Å"], "other_endings": [], "bonding": "shortest distance across 2.71 Å (C–La, the film's atom first); contacts within 1.17 times their covalent radii and 0.7 Å of both atoms' shortest: C–La 49.3 per nm² at 2.71–3.27 Å", "structure": {"cell_A": [[0.0, 6.496, 0.0], [-5.625, -3.248, 0.0], [0.0, 0.0, 34.56]], "symbols": "La La La La La La La La La La La La C C C C C C C C C C C C C C C C C C C C C C C C C C C C C C C C C C C C C C C C C C C C C C C C C C C C C C C C", "substrate_atoms": 12, "positions_from_the_learned_potential_A": [[-3.75, 2.16, 6.6], [-3.74, -0.01, 9.37], [-3.44, 2.07, 12.41], [-0.73, 3.99, 15.05], [-5.62, -1.09, 6.6], [-5.61, 3.24, 9.37], [-5.29, -1.23, 12.43], [-2.6, 0.65, 15.09], [-1.87, 5.41, 6.6], [-1.86, 3.24, 9.37], [-1.55, 5.26, 12.36], [-4.53, -2.54, 15.11], [-1.83, 1.89, 27.96], [-1.56, 0.5, 27.96], [-1.84, 1.89, 24.46], [-0.5, 1.42, 24.46], [-2.1, 1.8, 20.98], [-1.83, 0.4, 20.98], [-2.33, 1.59, 17.73], [-0.99, 1.13, 17.64], [-5.05, -0.89, 27.96], [-4.78, -2.29, 27.96], [-5.06, -0.9, 24.46], [-3.72, -1.36, 24.46], [-5.31, -0.99, 20.97], [-5.04, -2.38, 20.97], [-5.54, -1.19, 17.68], [-4.2, -1.66, 17.75], [-0.22, 0.03, 27.96], [-5.58, 1.89, 27.96], [-0.23, 0.03, 24.46], [-4.52, 2.82, 24.46], [-0.49, -0.06, 20.97], [-0.22, 5.04, 20.98], [-0.72, -0.27, 17.58], [-5.0, 2.52, 17.65], [-2.63, -0.43, 27.96], [-2.37, 4.67, 27.96], [-2.65, -0.43, 24.46], [-1.31, 5.6, 24.46], [-2.9, -0.52, 20.97], [-2.63, 4.58, 20.98], [-3.13, -0.73, 17.69], [-1.79, 5.3, 17.63], [-3.44, 3.75, 27.96], [-3.17, 2.35, 27.96], [-3.45, 3.74, 24.46], [-2.11, 3.28, 24.46], [-3.71, 3.65, 20.98], [-3.44, 2.26, 20.98], [-3.93, 3.44, 17.75], [-2.59, 2.98, 17.7], [-4.24, 1.43, 27.96], [-3.97, 0.03, 27.96], [-4.25, 1.42, 24.46], [-2.91, 0.96, 24.46], [-4.51, 1.33, 20.98], [-4.24, -0.06, 20.97], [-4.74, 1.12, 17.68], [-3.4, 0.66, 17.75], [-1.03, 4.21, 27.96], [-0.76, 2.82, 27.96], [-1.04, 4.21, 24.46], [-5.32, 0.5, 24.46], [-1.29, 4.12, 20.98], [-1.03, 2.72, 20.97], [-1.52, 3.91, 17.73], [-0.18, 3.44, 17.73]], "relaxed_positions_A": [[-3.75, 2.16, 6.6], [-3.74, -0.01, 9.37], [-3.42, 1.97, 12.39], [0.1, 4.29, 15.43], [-5.62, -1.09, 6.6], [-5.61, 3.24, 9.37], [-5.31, -1.23, 12.35], [-1.77, 0.88, 15.42], [-1.87, 5.41, 6.6], [-1.86, 3.24, 9.37], [-1.54, 5.24, 12.42], [-3.51, -2.3, 15.43], [-2.02, 1.75, 28.12], [-1.75, 0.36, 28.12], [-2.03, 1.75, 24.62], [-0.69, 1.29, 24.62], [-2.11, 1.71, 21.3], [-1.84, 0.32, 21.3], [-2.22, 1.6, 18.02], [-0.88, 1.14, 17.99], [-5.23, -1.03, 28.12], [-4.96, -2.42, 28.12], [-5.24, -1.03, 24.62], [-3.9, -1.5, 24.62], [-5.32, -1.07, 21.3], [-5.05, -2.46, 21.3], [-5.44, -1.18, 17.94], [-4.1, -1.65, 18.01], [-0.41, -0.1, 28.12], [-5.77, 1.75, 28.12], [-0.42, -0.11, 24.62], [-4.71, 2.68, 24.62], [-0.5, -0.14, 21.3], [-0.23, 4.96, 21.3], [-0.62, -0.25, 17.92], [-4.9, 2.53, 17.96], [-2.82, -0.57, 28.12], [-2.55, 4.54, 28.12], [-2.83, -0.57, 24.62], [-1.49, 5.46, 24.62], [-2.91, -0.61, 21.3], [-2.64, 4.5, 21.3], [-3.03, -0.72, 17.93], [-1.69, 5.31, 17.89], [-3.62, 3.61, 28.12], [-3.36, 2.22, 28.12], [-3.64, 3.61, 24.62], [-2.3, 3.14, 24.62], [-3.71, 3.57, 21.3], [-3.45, 2.18, 21.3], [-3.83, 3.46, 18.02], [-2.49, 2.99, 17.97], [-4.43, 1.29, 28.12], [-4.16, -0.1, 28.12], [-4.44, 1.29, 24.62], [-3.1, 0.82, 24.62], [-4.52, 1.25, 21.3], [-4.25, -0.14, 21.3], [-4.63, 1.14, 18.01], [-3.29, 0.68, 17.97], [-1.21, 4.07, 28.12], [-0.95, 2.68, 28.12], [-1.22, 4.07, 24.62], [-5.51, 0.36, 24.62], [-1.31, 4.04, 21.3], [-1.04, 2.64, 21.3], [-1.42, 3.92, 17.94], [-0.08, 3.46, 18.0]], "largest_force_eV_per_A": 0.123}, "notes_on_the_results": {"warnings": ["C has few states at its Fermi level, which its faces, strain or doping can therefore move, and it's calculated without spin–orbit coupling. On this k-mesh its slab shows a gap of 0.17 eV, within which that level is unsure, and the standard errors allow half of it.", "The joined cell has rearranged, moving an atom of La in La by 2.1 Å, and another search could end elsewhere.", "In the joined cell, through much of the slab of La, some distances between neighbours have changed by about 0.3 Å beyond any strain, so it may no longer have the structure that is named."]}, "run_times": ["structure search with the learned potential PET-MAD and D3 (68 atoms): 416 s on 16 vCPUs (AMD EPYC).", "r²SCAN+rVV10 relaxation of a slab in our DFT code (68 atoms): 1,412 s on 16 vCPUs (Intel Xeon).", "r²SCAN+rVV10 relaxation of a slab in our DFT code, 2 runs (12 to 68 atoms): 113 to 680 s each on 16 vCPUs (Intel Xeon).", "r²SCAN+rVV10 single point of a slab in our DFT code, 2 runs (12 to 68 atoms): 123 to 754 s each on 16 vCPUs (Intel Xeon).", "r²SCAN+rVV10 relaxation of a slab in our DFT code (56 atoms): 75 s on 16 vCPUs (Intel Xeon).", "r²SCAN+rVV10 single point of a slab in our DFT code (56 atoms): 132 s on 16 vCPUs (Intel Xeon)."]}